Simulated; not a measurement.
{"series": "Selective deposition: each inhibitor on α-cristobalite SiO₂(101) with 4.9 single silanols per nm²", "what_changes": "the inhibitor", "about": "These values are gathered from the members' own records, and the series may have further members that aren't given here. A pair of members is compared in the methods that have both. The methods disagree on it if two put it in opposite orders, each by more than any stated margin, and it's otherwise too close to tell if one is within that margin. Signs are counted likewise. A percentage is null where the mean size is within the margin. Agreement between methods doesn't show that they're right.", "quantities": [{"quantity": "the whole molecule's adsorption energy, in eV", "methods_and_checks": ["Plane-wave PAW DFT on slabs in the DFT code. Learned potentials proposed the structures, r²SCAN+rVV10 converged them, and any other method is a single point on those. Energies have no zero-point terms. The fastest of the searched reactions is taken for each member, by transition-state theory at 250 °C and 10 Pa, so its sort can change along the series. No rate can exceed the gas's collisions with a site. A star marks what is bound to the surface, and an amorphous face is one small patch, whose sites may not be typical. A product can fall back until its by-product leaves, or until a further step uses it up, which is assumed to take a second. An H atom that splits off an arriving molecule on a metal is assumed not to return. This method's transition states missed our check against measurements: r²SCAN+rVV10 put 18 of 19, mostly of small molecules on silicon and metals, lower against the gas than experiments do, and was off by 0.38 eV on average (76% of their mean size, or 3.7 decades in a rate at 250 °C), and rev-vdW-DF2 by 0.30 eV (59%). A second check judged r²SCAN+rVV10's mean errors by pass marks that we fixed beforehand. Its measurements are mostly of small molecules, and its desorptions mostly of weakly bound ones, near 200 K. The 55 free-energy barriers to desorption from metals were 22% off, mostly too high, which passes, but is no better than guessing one value for all (rev-vdW-DF2 was 30% off, mostly too low, and misses). Without Au and Ag r²SCAN+rVV10's error is 32%, which would miss. The 31 on bare oxides and graphite were 18% off, which passes (rev-vdW-DF2 was 29% off, and misses). The 20 prefactors of desorption were 1.5 decades off, mostly too high, which only just passes, but is no better than guessing one value for all. The 16 free-energy barriers to a first reaction on metals were 26% off, mostly too low, which misses (rev-vdW-DF2 was 26% off, mostly too low, and misses). The 14 free-energy barriers to a layer's decomposition on metals were 51% off, mostly too high, which misses, and is no better than guessing one value for all (rev-vdW-DF2 was 50% off, and misses). The worst was four times too high, in a perfect layer that left its fragments no free site, and 3 more layers gave no value. The 10 chances that a precursor reacts at a collision were 4.2 decades off, too high in 8, which misses, and is no better than guessing one value for all (rev-vdW-DF2 was 4.0 decades off, too high in 8, and misses). About half of those references are our estimates from the dose that saturates a face, whereas the calculation is for its best site. The 12 chances that H₂ or CH₄ reacts at a collision with a metal were 1.6 decades off, too high in 12, which passes (rev-vdW-DF2 was 1.0 decades off, too high in 10, and passes). The 43 full layers' densities were 27% off, which misses. On metals the outcome was right for 42 of 43 molecules that react on heating, and 18 of 27 that leave whole, which misses. Another 5 of its slowest cases hadn't ended. No rate was checked for a precursor of Mo, Ru or Hf, on a native oxide, or for any precursor on a layer. These are calculated steps on ideal slabs, and no forecast of whether or where a film grows, even where the methods agree. A rule that we built on such steps called 22 of 50 published cases of selective deposition rightly (44%), where always saying “no selectivity” gets 25."], "members": [{"member": "BuSH [butanethiol]", "r²SCAN+rVV10": -0.71, "rev-vdW-DF2": -0.65, "optB88-vdW": -0.83, "HSE06-D3(BJ)": -0.77, "ωB97M-V": -0.68}, {"member": "SiMe₃(NMe₂) [(dimethylamino)trimethylsilane]", "r²SCAN+rVV10": -1.02, "rev-vdW-DF2": -0.97, "optB88-vdW": -1.18, "HSE06-D3(BJ)": -1.05, "ωB97M-V": -0.98}, {"member": "aniline", "r²SCAN+rVV10": -0.85, "rev-vdW-DF2": -0.77, "optB88-vdW": -0.93, "HSE06-D3(BJ)": -0.91, "ωB97M-V": -0.86}], "agreement": {"margin": 0.03, "all methods": {"on_each_member's_sign": {"agree": 3, "disagree": 0}, "on_each_pair's_order": {"agree": 3, "disagree": 0}}, "rev-vdW-DF2 against r²SCAN+rVV10": {"on_each_member's_sign": {"agree": 3, "disagree": 0}, "on_each_pair's_order": {"agree": 3, "disagree": 0}, "mean_difference": 0.0633, "mean_absolute_difference_as_percent_of_the_mean_size": 7.4, "mean_absolute_difference_in_changes_between_members_as_percent_of_their_mean_size": 9.7}, "optB88-vdW against r²SCAN+rVV10": {"on_each_member's_sign": {"agree": 3, "disagree": 0}, "on_each_pair's_order": {"agree": 3, "disagree": 0}, "mean_difference": -0.12, "mean_absolute_difference_as_percent_of_the_mean_size": 14.0, "mean_absolute_difference_in_changes_between_members_as_percent_of_their_mean_size": 25.8}, "HSE06-D3(BJ) against r²SCAN+rVV10": {"on_each_member's_sign": {"agree": 3, "disagree": 0}, "on_each_pair's_order": {"agree": 3, "disagree": 0}, "mean_difference": -0.05, "mean_absolute_difference_as_percent_of_the_mean_size": 5.8, "mean_absolute_difference_in_changes_between_members_as_percent_of_their_mean_size": 9.7}, "ωB97M-V against r²SCAN+rVV10": {"on_each_member's_sign": {"agree": 3, "disagree": 0}, "on_each_pair's_order": {"agree": 3, "disagree": 0}, "mean_difference": 0.02, "mean_absolute_difference_as_percent_of_the_mean_size": 3.1, "mean_absolute_difference_in_changes_between_members_as_percent_of_their_mean_size": 16.1}}}, {"quantity": "the energy of the fastest reaction's top, from the reactants, in eV", "methods_and_checks": ["Plane-wave PAW DFT on slabs in the DFT code. Learned potentials proposed the structures, r²SCAN+rVV10 converged them, and any other method is a single point on those. Energies have no zero-point terms. The fastest of the searched reactions is taken for each member, by transition-state theory at 250 °C and 10 Pa, so its sort can change along the series. No rate can exceed the gas's collisions with a site. A star marks what is bound to the surface, and an amorphous face is one small patch, whose sites may not be typical. A product can fall back until its by-product leaves, or until a further step uses it up, which is assumed to take a second. An H atom that splits off an arriving molecule on a metal is assumed not to return. This method's transition states missed our check against measurements: r²SCAN+rVV10 put 18 of 19, mostly of small molecules on silicon and metals, lower against the gas than experiments do, and was off by 0.38 eV on average (76% of their mean size, or 3.7 decades in a rate at 250 °C), and rev-vdW-DF2 by 0.30 eV (59%). A second check judged r²SCAN+rVV10's mean errors by pass marks that we fixed beforehand. Its measurements are mostly of small molecules, and its desorptions mostly of weakly bound ones, near 200 K. The 55 free-energy barriers to desorption from metals were 22% off, mostly too high, which passes, but is no better than guessing one value for all (rev-vdW-DF2 was 30% off, mostly too low, and misses). Without Au and Ag r²SCAN+rVV10's error is 32%, which would miss. The 31 on bare oxides and graphite were 18% off, which passes (rev-vdW-DF2 was 29% off, and misses). The 20 prefactors of desorption were 1.5 decades off, mostly too high, which only just passes, but is no better than guessing one value for all. The 16 free-energy barriers to a first reaction on metals were 26% off, mostly too low, which misses (rev-vdW-DF2 was 26% off, mostly too low, and misses). The 14 free-energy barriers to a layer's decomposition on metals were 51% off, mostly too high, which misses, and is no better than guessing one value for all (rev-vdW-DF2 was 50% off, and misses). The worst was four times too high, in a perfect layer that left its fragments no free site, and 3 more layers gave no value. The 10 chances that a precursor reacts at a collision were 4.2 decades off, too high in 8, which misses, and is no better than guessing one value for all (rev-vdW-DF2 was 4.0 decades off, too high in 8, and misses). About half of those references are our estimates from the dose that saturates a face, whereas the calculation is for its best site. The 12 chances that H₂ or CH₄ reacts at a collision with a metal were 1.6 decades off, too high in 12, which passes (rev-vdW-DF2 was 1.0 decades off, too high in 10, and passes). The 43 full layers' densities were 27% off, which misses. On metals the outcome was right for 42 of 43 molecules that react on heating, and 18 of 27 that leave whole, which misses. Another 5 of its slowest cases hadn't ended. No rate was checked for a precursor of Mo, Ru or Hf, on a native oxide, or for any precursor on a layer. These are calculated steps on ideal slabs, and no forecast of whether or where a film grows, even where the methods agree. A rule that we built on such steps called 22 of 50 published cases of selective deposition rightly (44%), where always saying “no selectivity” gets 25."], "members": [{"member": "BuSH [butanethiol]", "note": "OH* + BuSH → SBu* + H₂O.", "r²SCAN+rVV10": 0.84, "rev-vdW-DF2": 0.83, "optB88-vdW": 0.73, "HSE06-D3(BJ)": 0.79, "ωB97M-V": 0.99}, {"member": "SiMe₃(NMe₂) [(dimethylamino)trimethylsilane]", "note": "O–H* + SiMe₃(NMe₂) → O–SiMe₃* + HNMe₂.", "r²SCAN+rVV10": -0.46, "rev-vdW-DF2": -0.36, "optB88-vdW": -0.59, "HSE06-D3(BJ)": -0.42, "ωB97M-V": -0.48}, {"member": "aniline", "note": "OH* + aniline → NHPh* + H₂O.", "r²SCAN+rVV10": 0.87, "rev-vdW-DF2": 0.88, "optB88-vdW": 0.76, "HSE06-D3(BJ)": 0.81, "ωB97M-V": 0.95}], "agreement": {"margin": 0.03, "all methods": {"on_each_member's_sign": {"agree": 3, "disagree": 0}, "on_each_pair's_order": {"agree": 2, "disagree": 1}}, "rev-vdW-DF2 against r²SCAN+rVV10": {"on_each_member's_sign": {"agree": 3, "disagree": 0}, "on_each_pair's_order": {"agree": 2, "disagree": 0, "too_close_to_tell": 1}, "mean_difference": 0.0333, "mean_absolute_difference_as_percent_of_the_mean_size": 5.5, "mean_absolute_difference_in_changes_between_members_as_percent_of_their_mean_size": 8.3}, "optB88-vdW against r²SCAN+rVV10": {"on_each_member's_sign": {"agree": 3, "disagree": 0}, "on_each_pair's_order": {"agree": 2, "disagree": 0, "too_close_to_tell": 1}, "mean_difference": -0.117, "mean_absolute_difference_as_percent_of_the_mean_size": 16.1, "mean_absolute_difference_in_changes_between_members_as_percent_of_their_mean_size": 1.5}, "HSE06-D3(BJ) against r²SCAN+rVV10": {"on_each_member's_sign": {"agree": 3, "disagree": 0}, "on_each_pair's_order": {"agree": 2, "disagree": 0, "too_close_to_tell": 1}, "mean_difference": -0.0233, "mean_absolute_difference_as_percent_of_the_mean_size": 6.9, "mean_absolute_difference_in_changes_between_members_as_percent_of_their_mean_size": 7.5}, "ωB97M-V against r²SCAN+rVV10": {"on_each_member's_sign": {"agree": 3, "disagree": 0}, "on_each_pair's_order": {"agree": 2, "disagree": 0, "too_close_to_tell": 1}, "mean_difference": 0.07, "mean_absolute_difference_as_percent_of_the_mean_size": 11.5, "mean_absolute_difference_in_changes_between_members_as_percent_of_their_mean_size": 12.8}}}, {"quantity": "the fastest reaction's barrier from the bound molecule, in eV", "methods_and_checks": ["Plane-wave PAW DFT on slabs in the DFT code. Learned potentials proposed the structures, r²SCAN+rVV10 converged them, and any other method is a single point on those. Energies have no zero-point terms. The fastest of the searched reactions is taken for each member, by transition-state theory at 250 °C and 10 Pa, so its sort can change along the series. No rate can exceed the gas's collisions with a site. A star marks what is bound to the surface, and an amorphous face is one small patch, whose sites may not be typical. A product can fall back until its by-product leaves, or until a further step uses it up, which is assumed to take a second. An H atom that splits off an arriving molecule on a metal is assumed not to return. This method's transition states missed our check against measurements: r²SCAN+rVV10 put 18 of 19, mostly of small molecules on silicon and metals, lower against the gas than experiments do, and was off by 0.38 eV on average (76% of their mean size, or 3.7 decades in a rate at 250 °C), and rev-vdW-DF2 by 0.30 eV (59%). A second check judged r²SCAN+rVV10's mean errors by pass marks that we fixed beforehand. Its measurements are mostly of small molecules, and its desorptions mostly of weakly bound ones, near 200 K. The 55 free-energy barriers to desorption from metals were 22% off, mostly too high, which passes, but is no better than guessing one value for all (rev-vdW-DF2 was 30% off, mostly too low, and misses). Without Au and Ag r²SCAN+rVV10's error is 32%, which would miss. The 31 on bare oxides and graphite were 18% off, which passes (rev-vdW-DF2 was 29% off, and misses). The 20 prefactors of desorption were 1.5 decades off, mostly too high, which only just passes, but is no better than guessing one value for all. The 16 free-energy barriers to a first reaction on metals were 26% off, mostly too low, which misses (rev-vdW-DF2 was 26% off, mostly too low, and misses). The 14 free-energy barriers to a layer's decomposition on metals were 51% off, mostly too high, which misses, and is no better than guessing one value for all (rev-vdW-DF2 was 50% off, and misses). The worst was four times too high, in a perfect layer that left its fragments no free site, and 3 more layers gave no value. The 10 chances that a precursor reacts at a collision were 4.2 decades off, too high in 8, which misses, and is no better than guessing one value for all (rev-vdW-DF2 was 4.0 decades off, too high in 8, and misses). About half of those references are our estimates from the dose that saturates a face, whereas the calculation is for its best site. The 12 chances that H₂ or CH₄ reacts at a collision with a metal were 1.6 decades off, too high in 12, which passes (rev-vdW-DF2 was 1.0 decades off, too high in 10, and passes). The 43 full layers' densities were 27% off, which misses. On metals the outcome was right for 42 of 43 molecules that react on heating, and 18 of 27 that leave whole, which misses. Another 5 of its slowest cases hadn't ended. No rate was checked for a precursor of Mo, Ru or Hf, on a native oxide, or for any precursor on a layer. These are calculated steps on ideal slabs, and no forecast of whether or where a film grows, even where the methods agree. A rule that we built on such steps called 22 of 50 published cases of selective deposition rightly (44%), where always saying “no selectivity” gets 25."], "members": [{"member": "BuSH [butanethiol]", "note": "OH* + BuSH → SBu* + H₂O.", "r²SCAN+rVV10": 1.55, "rev-vdW-DF2": 1.48, "optB88-vdW": 1.57, "HSE06-D3(BJ)": 1.56, "ωB97M-V": 1.67}, {"member": "SiMe₃(NMe₂) [(dimethylamino)trimethylsilane]", "note": "O–H* + SiMe₃(NMe₂) → O–SiMe₃* + HNMe₂.", "r²SCAN+rVV10": 0.56, "rev-vdW-DF2": 0.61, "optB88-vdW": 0.59, "HSE06-D3(BJ)": 0.63, "ωB97M-V": 0.49}, {"member": "aniline", "note": "OH* + aniline → NHPh* + H₂O.", "r²SCAN+rVV10": 1.72, "rev-vdW-DF2": 1.65, "optB88-vdW": 1.7, "HSE06-D3(BJ)": 1.73, "ωB97M-V": 1.8}], "agreement": {"margin": 0.03, "all methods": {"on_each_member's_sign": {"agree": 3, "disagree": 0}, "on_each_pair's_order": {"agree": 3, "disagree": 0}}, "rev-vdW-DF2 against r²SCAN+rVV10": {"on_each_member's_sign": {"agree": 3, "disagree": 0}, "on_each_pair's_order": {"agree": 3, "disagree": 0}, "mean_difference": -0.03, "mean_absolute_difference_as_percent_of_the_mean_size": 5.0, "mean_absolute_difference_in_changes_between_members_as_percent_of_their_mean_size": 10.3}, "optB88-vdW against r²SCAN+rVV10": {"on_each_member's_sign": {"agree": 3, "disagree": 0}, "on_each_pair's_order": {"agree": 3, "disagree": 0}, "mean_difference": 0.01, "mean_absolute_difference_as_percent_of_the_mean_size": 1.8, "mean_absolute_difference_in_changes_between_members_as_percent_of_their_mean_size": 4.3}, "HSE06-D3(BJ) against r²SCAN+rVV10": {"on_each_member's_sign": {"agree": 3, "disagree": 0}, "on_each_pair's_order": {"agree": 3, "disagree": 0}, "mean_difference": 0.03, "mean_absolute_difference_as_percent_of_the_mean_size": 2.3, "mean_absolute_difference_in_changes_between_members_as_percent_of_their_mean_size": 5.2}, "ωB97M-V against r²SCAN+rVV10": {"on_each_member's_sign": {"agree": 3, "disagree": 0}, "on_each_pair's_order": {"agree": 3, "disagree": 0}, "mean_difference": 0.0433, "mean_absolute_difference_as_percent_of_the_mean_size": 7.0, "mean_absolute_difference_in_changes_between_members_as_percent_of_their_mean_size": 16.4}}}, {"quantity": "the fastest reaction's effective free-energy barrier G at 250 °C and 10 Pa, in eV, such that its rate for a site is (kT/h) exp(−G/kT)", "methods_and_checks": ["Plane-wave PAW DFT on slabs in the DFT code. Learned potentials proposed the structures, r²SCAN+rVV10 converged them, and any other method is a single point on those. Energies have no zero-point terms. The fastest of the searched reactions is taken for each member, by transition-state theory at 250 °C and 10 Pa, so its sort can change along the series. No rate can exceed the gas's collisions with a site. A star marks what is bound to the surface, and an amorphous face is one small patch, whose sites may not be typical. A product can fall back until its by-product leaves, or until a further step uses it up, which is assumed to take a second. An H atom that splits off an arriving molecule on a metal is assumed not to return. This method's transition states missed our check against measurements: r²SCAN+rVV10 put 18 of 19, mostly of small molecules on silicon and metals, lower against the gas than experiments do, and was off by 0.38 eV on average (76% of their mean size, or 3.7 decades in a rate at 250 °C), and rev-vdW-DF2 by 0.30 eV (59%). A second check judged r²SCAN+rVV10's mean errors by pass marks that we fixed beforehand. Its measurements are mostly of small molecules, and its desorptions mostly of weakly bound ones, near 200 K. The 55 free-energy barriers to desorption from metals were 22% off, mostly too high, which passes, but is no better than guessing one value for all (rev-vdW-DF2 was 30% off, mostly too low, and misses). Without Au and Ag r²SCAN+rVV10's error is 32%, which would miss. The 31 on bare oxides and graphite were 18% off, which passes (rev-vdW-DF2 was 29% off, and misses). The 20 prefactors of desorption were 1.5 decades off, mostly too high, which only just passes, but is no better than guessing one value for all. The 16 free-energy barriers to a first reaction on metals were 26% off, mostly too low, which misses (rev-vdW-DF2 was 26% off, mostly too low, and misses). The 14 free-energy barriers to a layer's decomposition on metals were 51% off, mostly too high, which misses, and is no better than guessing one value for all (rev-vdW-DF2 was 50% off, and misses). The worst was four times too high, in a perfect layer that left its fragments no free site, and 3 more layers gave no value. The 10 chances that a precursor reacts at a collision were 4.2 decades off, too high in 8, which misses, and is no better than guessing one value for all (rev-vdW-DF2 was 4.0 decades off, too high in 8, and misses). About half of those references are our estimates from the dose that saturates a face, whereas the calculation is for its best site. The 12 chances that H₂ or CH₄ reacts at a collision with a metal were 1.6 decades off, too high in 12, which passes (rev-vdW-DF2 was 1.0 decades off, too high in 10, and passes). The 43 full layers' densities were 27% off, which misses. On metals the outcome was right for 42 of 43 molecules that react on heating, and 18 of 27 that leave whole, which misses. Another 5 of its slowest cases hadn't ended. No rate was checked for a precursor of Mo, Ru or Hf, on a native oxide, or for any precursor on a layer. These are calculated steps on ideal slabs, and no forecast of whether or where a film grows, even where the methods agree. A rule that we built on such steps called 22 of 50 published cases of selective deposition rightly (44%), where always saying “no selectivity” gets 25."], "members": [{"member": "BuSH [butanethiol]", "note": "OH* + BuSH → SBu* + H₂O. In r²SCAN+rVV10 that rate is 10^-10.0 s⁻¹.", "r²SCAN+rVV10": 2.39, "rev-vdW-DF2": 2.38, "optB88-vdW": 2.28, "HSE06-D3(BJ)": 2.34, "ωB97M-V": 2.54}, {"member": "SiMe₃(NMe₂) [(dimethylamino)trimethylsilane]", "note": "O–H* + SiMe₃(NMe₂) → O–SiMe₃* + HNMe₂. In r²SCAN+rVV10 that rate is 10^0.3 s⁻¹.", "r²SCAN+rVV10": 1.32, "rev-vdW-DF2": 1.42, "optB88-vdW": 1.19, "HSE06-D3(BJ)": 1.36, "ωB97M-V": 1.3}, {"member": "aniline", "note": "OH* + aniline → NHPh* + H₂O. In r²SCAN+rVV10 that rate is 10^-9.9 s⁻¹.", "r²SCAN+rVV10": 2.38, "rev-vdW-DF2": 2.38, "optB88-vdW": 2.27, "HSE06-D3(BJ)": 2.32, "ωB97M-V": 2.45}], "agreement": {"margin": 0.05, "all methods": {"on_each_member's_sign": {"agree": 3, "disagree": 0}, "on_each_pair's_order": {"agree": 2, "disagree": 0, "too_close_to_tell": 1}}, "rev-vdW-DF2 against r²SCAN+rVV10": {"on_each_member's_sign": {"agree": 3, "disagree": 0}, "on_each_pair's_order": {"agree": 2, "disagree": 0, "too_close_to_tell": 1}, "mean_difference": 0.03, "mean_absolute_difference_as_percent_of_the_mean_size": 1.8, "mean_absolute_difference_in_changes_between_members_as_percent_of_their_mean_size": 10.3}, "optB88-vdW against r²SCAN+rVV10": {"on_each_member's_sign": {"agree": 3, "disagree": 0}, "on_each_pair's_order": {"agree": 2, "disagree": 0, "too_close_to_tell": 1}, "mean_difference": -0.117, "mean_absolute_difference_as_percent_of_the_mean_size": 5.7, "mean_absolute_difference_in_changes_between_members_as_percent_of_their_mean_size": 1.9}, "HSE06-D3(BJ) against r²SCAN+rVV10": {"on_each_member's_sign": {"agree": 3, "disagree": 0}, "on_each_pair's_order": {"agree": 2, "disagree": 0, "too_close_to_tell": 1}, "mean_difference": -0.0233, "mean_absolute_difference_as_percent_of_the_mean_size": 2.5, "mean_absolute_difference_in_changes_between_members_as_percent_of_their_mean_size": 9.3}, "ωB97M-V against r²SCAN+rVV10": {"on_each_member's_sign": {"agree": 3, "disagree": 0}, "on_each_pair's_order": {"agree": 2, "disagree": 0, "too_close_to_tell": 1}, "mean_difference": 0.0667, "mean_absolute_difference_as_percent_of_the_mean_size": 3.9, "mean_absolute_difference_in_changes_between_members_as_percent_of_their_mean_size": 15.9}}}]}